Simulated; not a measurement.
{"material": "amorphous SiO₂/largely crystalline HfO₂ with an oxide layer of 75% Zr and 25% Pb", "family": "dipole layers between amorphous silica and largely crystalline hafnia", "design": {"dopant": "Zr", "codopant": "Pb", "share": 25}, "added_cations_1e14_per_cm2": {"Pb": 1.81, "Zr": 5.44}, "method": "Learned potentials made this structure. NEP89 quenched the two films, and PET-MAD relaxed them, and then, with every mass set to 25 u, melted the middle of the stack at 5000 K, held it at 3200 K for 4.5 ps, cooled it to 1400 K in 9 ps and then to 100 K, and relaxed it. r²SCAN at 500 eV (PAW, Γ point, dipole correction) then relaxed it for up to 12 steps, towards 0.12 eV/Å. Atoms tagged 0 stayed where the potentials put them, and those tagged 2 moved as one body. The undoped stacks' and crystalline oxides' values were calculated beforehand in the DFT code, with the same PAW files. A threshold shift is the vacuum step of a blank, which is the same stack with a layer of HfO₂, less this stack's.", "check_against_measurements": "This method missed its check: for six elements, differences between mean shifts were 0.32 V off, where 0.25 was allowed and predicting no change gives 0.44. That supports a large change's direction, and not its size. The other quantities are unchecked. No measured shift was compared for Pb. No measured shift was compared for Zr.", "limits": "There is no silicon channel, gate metal or fixed charge, and the layer was put at the interface by hand. The potentials have no explicit long-range electrostatics. PET-MAD's energies favour large dipoles more than r²SCAN's do, so it probably exaggerates differences between layers. The slab's free faces can set its gap. The melt's height is fixed by an assumed volume for each oxide, which the added thickness mostly repeats.", "note": "This is one small glass. Its step scatters from glass to glass by 0.6 to 1.2 V, depending on the layer, so only the mean of many is a prediction. A state's shares are as the DFT code divides it among the atoms, and another division would give other shares.", "zero_of_the_shifts": "The blank only adds HfO₂ to HfO₂, which should shift nothing, yet its vacuum step lies 0.26 ± 0.05 V from that of the stack with no layer, for an unknown cause. So the zero of these shifts is unsure by about that much, and those from the blank were mostly more negative than the measured ones. This layer's mean shift is negative from the blank and positive from the stack with no layer, so the calculation doesn't show which way it moves a threshold.", "threshold_shift_of_all_cells_V": {"mean": -0.246, "standard_error": 0.059, "cells": 128, "mean_from_the_stack_with_no_layer": 0.019}, "r2SCAN": {"vacuum_step_hafnia_less_silica_eV": -1.4, "slab_gap_eV": 3.798, "highest_filled_state_shares": {"Si": 0.01, "O": 0.95, "Hf": 0.02, "Pb": 0.0, "Zr": 0.02}, "lowest_empty_state_shares": {"Si": 0.02, "O": 0.36, "Hf": 0.01, "Pb": 0.49, "Zr": 0.12}, "threshold_shift_V": -0.201, "largest_force_left_eV_per_angstrom": 0.115, "dopants": {"Pb": {"effective_coordination_number": 3.75, "oxygen_bond_angstrom": 2.378, "share_of_its_oxygens_on_Si": 0.5, "share_of_its_oxygens_on_Hf": 0.62}, "Zr": {"effective_coordination_number": 5.51, "oxygen_bond_angstrom": 2.097, "share_of_its_oxygens_on_Si": 0.15, "share_of_its_oxygens_on_Hf": 0.85}}, "Si_O_Si_bridges": 44, "oxygens_on_one_Si": 8, "O_O_bonds": 0}, "structure_from_the_learned_potentials": {"cell_angstrom": [10.5, 10.5, 29.0], "elements": "Si Si Si Si O Si O O O O O O O O Si O Si O O O O Si Si O Si O Si Si O Si O Si O O Si O O Si Si O Si O O O Si O Si O O O O O O O O Si O O O Si O O O O O O Si O O O Si O O O O Hf Hf Hf O O Hf O Hf O Hf O O Hf O O Hf Hf O O Hf Hf O O Hf Hf O O O O Hf O O Hf O Hf O O Hf O O O O O O O Hf O O O O Hf Hf O O O O O Hf Hf O O O O O O O O Hf Hf Pb O O Zr O O O Zr Pb Zr O Zr Zr O O O O O O O O Zr", "tags": "1011010101001010100110011001000000101001000111001101111100101101010111101222222221111221111221211111112211122121212122121112112122111222121222221111111111111111111111", "positions_angstrom": [[4.101, 0.388, 11.416], [0.029, 0.477, 6.105], [5.459, 2.876, 12.172], [2.109, 2.15, 9.856], [0.359, 4.674, 5.466], [10.119, 3.513, 10.618], [9.82, 3.483, 7.488], [8.069, 0.644, 12.151], [0.684, 6.24, 7.675], [6.939, 8.81, 11.592], [0.181, 1.954, 5.453], [3.672, 9.9, 7.757], [10.296, 7.256, 10.038], [10.15, 7.222, 5.477], [4.466, 3.872, 9.432], [7.643, 7.976, 5.555], [10.346, 6.015, 9.05], [6.54, 6.491, 7.353], [8.519, 3.264, 5.185], [3.637, 9.634, 12.319], [1.496, 8.166, 11.849], [5.299, 6.483, 8.365], [2.772, 0.63, 7.156], [2.067, 3.226, 13.977], [8.192, 9.762, 11.283], [7.267, 3.893, 7.407], [9.726, 9.904, 8.626], [3.569, 3.747, 14.418], [4.418, 3.445, 7.856], [9.18, 8.419, 5.981], [9.658, 9.838, 5.306], [4.358, 3.107, 6.286], [4.987, 6.878, 5.274], [2.139, 1.494, 8.384], [7.722, 1.643, 13.366], [1.559, 10.446, 6.313], [4.981, 1.339, 12.354], [0.732, 6.16, 6.045], [6.57, 6.749, 5.764], [5.338, 8.018, 8.914], [3.713, 6.039, 5.937], [9.44, 8.628, 7.6], [3.912, 6.239, 7.541], [5.385, 3.149, 10.562], [4.259, 9.222, 9.117], [9.723, 5.288, 14.698], [8.556, 4.02, 8.362], [9.779, 0.637, 7.55], [4.877, 10.402, 10.056], [9.08, 2.041, 14.246], [2.232, 6.563, 5.544], [0.57, 2.256, 10.278], [5.191, 5.369, 9.531], [9.598, 9.08, 11.787], [8.679, 3.301, 9.818], [0.291, 8.556, 10.841], [7.074, 5.351, 5.114], [8.817, 5.601, 8.685], [10.004, 3.67, 12.2], [9.993, 3.36, 5.877], [0.393, 4.782, 9.943], [2.784, 1.185, 10.946], [3.708, 4.437, 5.589], [0.514, 9.638, 9.596], [3.584, 1.677, 6.197], [0.871, 5.446, 16.736], [7.146, 3.866, 5.783], [2.932, 3.573, 9.875], [3.091, 8.509, 9.973], [8.466, 10.083, 9.673], [3.101, 8.256, 11.601], [5.812, 2.971, 5.552], [9.061, 5.567, 17.938], [0.711, 6.637, 23.833], [7.714, 6.637, 23.826], [4.214, 0.018, 22.355], [5.963, 2.683, 23.456], [7.713, 0.02, 22.357], [5.963, 4.153, 22.063], [9.466, 6.682, 21.87], [9.462, 2.682, 23.462], [0.398, 2.677, 15.984], [4.182, 9.642, 18.397], [4.137, 0.27, 20.156], [9.617, 6.611, 16.181], [5.964, 6.681, 21.87], [9.464, 4.154, 22.072], [2.35, 1.622, 19.76], [0.719, 8.046, 19.603], [4.248, 5.546, 20.257], [7.761, 9.624, 18.528], [7.714, 5.268, 22.353], [7.709, 3.83, 23.883], [0.701, 5.525, 19.925], [0.714, 5.27, 22.358], [7.588, 4.012, 18.241], [4.269, 8.073, 19.81], [2.477, 3.136, 18.165], [0.031, 3.614, 14.116], [0.695, 9.234, 17.727], [2.945, 5.807, 18.122], [7.507, 10.194, 16.517], [2.46, 1.434, 21.873], [2.462, 9.406, 22.072], [9.57, 1.647, 19.845], [4.694, 10.23, 16.387], [2.404, 0.309, 18.121], [0.711, 0.02, 22.359], [5.965, 1.43, 21.873], [6.034, 6.851, 19.713], [2.46, 6.684, 21.875], [7.636, 2.804, 19.824], [4.213, 5.269, 22.354], [4.42, 7.572, 15.749], [4.215, 6.635, 23.829], [5.648, 2.885, 18.063], [9.462, 9.405, 22.067], [4.214, 3.828, 23.881], [7.732, 8.05, 19.897], [5.964, 9.402, 22.066], [5.889, 1.705, 19.85], [7.748, 0.295, 20.244], [7.752, 5.526, 20.189], [0.713, 1.388, 23.834], [9.35, 8.196, 17.902], [9.418, 6.861, 19.643], [2.463, 2.682, 23.459], [5.988, 0.365, 18.399], [7.712, 9.079, 23.883], [0.71, 9.08, 23.884], [9.461, 0.331, 18.279], [4.146, 2.813, 20.127], [2.492, 7.034, 19.713], [2.462, 7.933, 23.46], [4.214, 9.077, 23.883], [0.713, 3.83, 23.886], [5.991, 5.407, 18.259], [7.713, 1.388, 23.832], [2.613, 8.299, 17.872], [4.212, 1.386, 23.828], [2.463, 4.155, 22.07], [9.463, 1.433, 21.876], [5.964, 7.931, 23.456], [9.462, 7.932, 23.456], [2.267, 1.098, 15.635], [4.042, 7.069, 12.074], [4.328, 2.655, 15.435], [2.638, 6.695, 16.282], [0.258, 10.473, 16.176], [6.989, 2.964, 12.713], [7.747, 7.322, 15.649], [0.712, 4.185, 18.262], [6.205, 6.793, 11.997], [5.907, 1.42, 16.259], [0.809, 7.852, 16.12], [4.208, 4.227, 18.667], [6.164, 8.485, 15.97], [0.728, 2.835, 20.006], [4.513, 3.86, 13.061], [6.687, 1.049, 14.464], [7.611, 2.66, 16.622], [3.324, 5.147, 15.189], [9.548, 2.956, 18.151], [0.711, 0.343, 20.258], [6.056, 8.309, 17.985], [9.365, 1.474, 16.407]]}, "structure_after_r2SCAN": {"cell_angstrom": [10.5, 10.5, 29.0], "elements": "Si Si Si Si O Si O O O O O O O O Si O Si O O O O Si Si O Si O Si Si O Si O Si O O Si O O Si Si O Si O O O Si O Si O O O O O O O O Si O O O Si O O O O O O Si O O O Si O O O O Hf Hf Hf O O Hf O Hf O Hf O O Hf O O Hf Hf O O Hf Hf O O Hf Hf O O O O Hf O O Hf O Hf O O Hf O O O O O O O Hf O O O O Hf Hf O O O O O Hf Hf O O O O O O O O Hf Hf Pb O O Zr O O O Zr Pb Zr O Zr Zr O O O O O O O O Zr", "tags": "1011010101001010100110011001000000101001000111001101111100101101010111101222222221111221111221211111112211122121212122121112112122111222121222221111111111111111111111", "positions_angstrom": [[4.142, 0.383, 11.384], [0.029, 0.477, 6.105], [5.531, 2.874, 12.057], [2.126, 2.131, 9.862], [0.359, 4.674, 5.466], [10.134, 3.479, 10.55], [9.82, 3.483, 7.488], [8.115, 0.668, 11.979], [0.684, 6.24, 7.675], [6.9, 8.811, 11.586], [0.181, 1.954, 5.453], [3.672, 9.9, 7.757], [10.361, 7.209, 10.062], [10.15, 7.222, 5.477], [4.472, 3.868, 9.416], [7.643, 7.976, 5.555], [10.357, 5.996, 9.04], [6.54, 6.491, 7.353], [8.519, 3.264, 5.185], [3.695, 9.627, 12.294], [1.503, 8.228, 11.867], [5.299, 6.483, 8.365], [2.772, 0.63, 7.156], [2.12, 3.217, 13.738], [8.169, 9.724, 11.229], [7.267, 3.893, 7.407], [9.726, 9.904, 8.626], [3.615, 3.691, 14.229], [4.418, 3.445, 7.856], [9.18, 8.419, 5.981], [9.658, 9.838, 5.306], [4.358, 3.107, 6.286], [4.987, 6.878, 5.274], [2.139, 1.494, 8.384], [7.793, 1.66, 13.196], [1.559, 10.446, 6.313], [5.026, 1.355, 12.289], [0.732, 6.16, 6.045], [6.57, 6.749, 5.764], [5.335, 8.013, 8.92], [3.713, 6.039, 5.937], [9.44, 8.628, 7.6], [3.912, 6.239, 7.541], [5.454, 3.102, 10.446], [4.266, 9.224, 9.104], [9.702, 5.259, 14.441], [8.556, 4.02, 8.362], [9.779, 0.637, 7.55], [4.908, 10.399, 10.027], [9.161, 2.03, 14.05], [2.232, 6.563, 5.544], [0.582, 2.209, 10.272], [5.179, 5.374, 9.534], [9.552, 9.018, 11.764], [8.678, 3.274, 9.795], [0.285, 8.542, 10.845], [7.074, 5.351, 5.114], [8.817, 5.601, 8.685], [10.011, 3.693, 12.111], [9.993, 3.36, 5.877], [0.419, 4.724, 9.856], [2.797, 1.148, 10.94], [3.708, 4.437, 5.589], [0.496, 9.632, 9.61], [3.584, 1.677, 6.197], [0.866, 5.39, 16.422], [7.146, 3.866, 5.783], [2.954, 3.554, 9.903], [3.081, 8.538, 9.959], [8.436, 10.021, 9.626], [3.103, 8.269, 11.579], [5.812, 2.971, 5.552], [9.04, 5.512, 17.616], [0.707, 6.536, 23.502], [7.71, 6.536, 23.495], [4.21, -0.083, 22.024], [5.959, 2.582, 23.125], [7.709, -0.081, 22.026], [5.959, 4.052, 21.732], [9.461, 6.581, 21.539], [9.458, 2.582, 23.132], [0.469, 2.627, 15.801], [4.168, 9.548, 18.082], [4.127, 0.183, 19.83], [9.594, 6.587, 15.889], [5.96, 6.58, 21.539], [9.46, 4.053, 21.741], [2.356, 1.541, 19.432], [0.698, 7.948, 19.3], [4.244, 5.454, 19.936], [7.754, 9.522, 18.226], [7.71, 5.167, 22.022], [7.705, 3.73, 23.552], [0.69, 5.429, 19.607], [0.71, 5.169, 22.028], [7.591, 3.946, 17.953], [4.259, 7.984, 19.496], [2.493, 3.043, 17.852], [0.106, 3.609, 13.976], [0.677, 9.18, 17.438], [2.929, 5.728, 17.826], [7.464, 10.083, 16.234], [2.456, 1.333, 21.542], [2.458, 9.305, 21.741], [9.569, 1.577, 19.532], [4.671, 10.162, 16.09], [2.408, 0.235, 17.784], [0.707, -0.08, 22.028], [5.961, 1.33, 21.542], [6.014, 6.763, 19.388], [2.455, 6.584, 21.544], [7.63, 2.711, 19.515], [4.209, 5.168, 22.023], [4.379, 7.544, 15.454], [4.211, 6.534, 23.498], [5.652, 2.801, 17.753], [9.458, 9.304, 21.736], [4.21, 3.727, 23.55], [7.718, 7.946, 19.59], [5.96, 9.302, 21.735], [5.882, 1.629, 19.533], [7.744, 0.2, 19.925], [7.748, 5.415, 19.859], [0.708, 1.287, 23.503], [9.337, 8.138, 17.608], [9.409, 6.766, 19.327], [2.459, 2.581, 23.128], [5.979, 0.278, 18.096], [7.708, 8.978, 23.552], [0.706, 8.979, 23.553], [9.441, 0.263, 17.973], [4.147, 2.737, 19.809], [2.475, 6.945, 19.407], [2.458, 7.832, 23.129], [4.21, 8.976, 23.552], [0.709, 3.73, 23.555], [5.981, 5.323, 17.942], [7.709, 1.287, 23.502], [2.585, 8.224, 17.589], [4.208, 1.285, 23.497], [2.459, 4.054, 21.739], [9.458, 1.333, 21.545], [5.959, 7.83, 23.125], [9.458, 7.831, 23.125], [2.32, 0.932, 15.295], [4.016, 7.047, 12.007], [4.332, 2.542, 15.19], [2.62, 6.66, 16.004], [0.263, 10.412, 15.884], [7.065, 2.99, 12.567], [7.729, 7.277, 15.336], [0.737, 4.093, 17.92], [6.181, 6.768, 11.938], [5.922, 1.337, 16.029], [0.79, 7.808, 15.828], [4.202, 4.145, 18.338], [6.146, 8.417, 15.669], [0.74, 2.745, 19.683], [4.593, 3.891, 12.907], [6.763, 1.036, 14.262], [7.637, 2.577, 16.36], [3.396, 5.054, 15.052], [9.545, 2.909, 17.877], [0.709, 0.246, 19.916], [6.04, 8.213, 17.688], [9.407, 1.43, 16.153]]}, "run_times": ["melt and quench of 2 cells with the learned potential PET-MAD, 64 runs (166 atoms): 2,293 to 5,320 s each on 4 vCPUs (AMD EPYC, Intel Xeon).", "r²SCAN relaxation, 128 runs (166 atoms): 128 to 1,080 s each on 16 vCPUs (AMD EPYC, Intel Xeon).", "HSE06 single point, 4 runs (166 atoms): 468 to 737 s each on 16 vCPUs (AMD EPYC, Intel Xeon)."]}